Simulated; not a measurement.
{"formula": "La5Al2Sn", "space_group": "I4/mcm", "property": "plasma frequency and Fermi velocity", "method": {"name": "r²SCAN", "program": "The DFT code and BoltzTraP2 26.3.1", "known_error": "In our tests on 28 metals, its plasma frequencies missed the measured ones by 13% in the median and were mostly too high, most of all in the magnets Fe and FeSn, at 1.7 and 2.6 times the measured."}, "notes": ["BoltzTraP2 interpolated the bands from 288 irreducible k-points. The sums over the Fermi surface are at 300 K, without spin–orbit coupling. The plasma frequency is Drude's, unscreened. All electrons are taken to have one mean free path λ, which isn't calculated. Correlations that make electrons heavier are left out.", "These are the figures of the magnetic order that is given, and can change much with that order.", "The remaining notes are on the crystal's structure and ground state.", "r²SCAN can give a metal moments that are too large, or that the real one lacks, and can choose the wrong order."], "structure": {"cell": {"a": 8.549, "c": 13.993}, "sites": [["La", "4c", 0, 0, 0], ["La", "16l", 0.1729, 0.6729, 0.1487], ["Al", "8h", 0.3842, 0.8842, 0], ["Sn", "4a", 0, 0, 0.25]], "relaxed_in": "r²SCAN", "starting_structure": "a calculated one from the Alexandria database"}, "values": {"plasma_frequency_eV": 1.74, "rms_fermi_velocity_1e5_m_per_s": 2.24, "resistivity_times_mean_free_path_1e-16_ohm_m2": 39.1, "lowest_plasma_frequency_eV": 1.68, "highest_plasma_frequency_eV": 1.84, "resistivity_times_mean_free_path_along_best_axis_1e-16_ohm_m2": 35.4, "resistivity_times_mean_free_path_along_worst_axis_1e-16_ohm_m2": 41.2, "spin_polarisation_of_current_percent": -4}, "ground_state": {"method": "r²SCAN", "program": "dft", "energy_above_hull_meV_per_atom": 5, "magnetic_order": "ferromagnetic"}, "notes_on_the_results": {"notes": ["The plasma frequency is 1.68 eV in the ab plane and 1.84 along c, with a root mean square of 1.74.", "The resistivity times λ is 41.2 × 10⁻¹⁶ Ω m² in the ab plane and 35.4 along c, with a harmonic mean of 39.1.", "The mean plasma frequency is 1.20 eV for the majority spin and 1.25 eV for the minority spin, which add in squares. In these sums the two spins have 0.28 and 0.46 states per eV and atom, with root-mean-square velocities of 2.51 and 2.05 × 10⁵ m/s. With one relaxation time, the current's spin polarisation is 4%, in favour of the minority spin."]}, "run_times": {"this_property": ["r²SCAN single point with band energies, 7 runs (16 atoms, 200 k-points, spin-polarised): from 44 s (bands at 22 k-points) to 2.4 min (bands at 320 k-points) on 16 vCPUs (AMD EPYC), summing to 12 min.", "BoltzTraP2, band interpolation and Boltzmann transport, 4 runs (16 atoms): from 4 s (25 bands, 22 irreducible k-points) to 5 s (24 bands, 288 irreducible k-points) on 4 vCPUs (AMD EPYC), summing to 17 s.", "Together these used 3.1 vCPU-hours."]}}